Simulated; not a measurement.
{"formula": "La6Mg2CO", "space_group": "Fm-3m", "property": "relaxed structure and formation energy", "method": {"name": "r²SCAN", "program": "dft", "known_error": "On alloys and other crystals with few anions or none in our tests, it missed measured formation enthalpies by 0.05 eV per atom and volumes by 1.5% on average. Its competing phases and elements may have used any of our builds. Put on one zero, their energies agreed within 0.13 meV per atom in nine of ten, but about one magnetic run in fifty ended in another state."}, "notes": ["A learned potential took the relaxation's first steps, and DFT finished it. No distortion of lower symmetry was looked for, except any that an order of spins or orbitals brings, so the crystal may be unstable against one.", "The hull is built from a list of measured and predicted phases of these elements, in the same method. Most of those were relaxed by a learned potential and then loosely by DFT, which in a few left the potential's cell as it was.", "The states at the Fermi level are averaged over about 0.1 eV.", "Our list of phases has no other structure of this formula, so none was compared."], "structure": {"cell": {"a": 10.433}, "sites": [["La", "24e", 0.2483, 0, 0], ["Mg", "8c", 0.25, 0.25, 0.25], ["C", "4a", 0, 0, 0], ["O", "4b", 0.5, 0.5, 0.5]], "relaxed_in": "r²SCAN", "before_relaxation": {"source": "a guess, made by putting other elements into another crystal's structure, and relaxing or resizing it with learned potentials", "space_group": "Fm-3m", "cell": {"a": 10.334}, "sites": [["La", "24e", 0.2482, 0, 0], ["Mg", "8c", 0.25, 0.25, 0.25], ["C", "4a", 0, 0, 0], ["O", "4b", 0.5, 0.5, 0.5]]}}, "values": {"formation_energy_eV_per_atom": -0.752, "energy_above_hull_meV_per_atom": 0, "cohesive_energy_eV_per_atom": 4.5, "band_gap_eV": 0.0, "states_at_fermi_level_per_eV_per_atom": 0.88, "unenhanced_sommerfeld_coefficient_mJ_per_K2_per_mol_of_atoms": 2.08, "density_g_per_cm3": 5.32, "volume_Å3_per_atom": 28.39, "magnetic_order": "none", "dimensions_of_bonding": 3, "is_polar": false, "nearest_neighbours_Å": {"La–C": 2.59, "La–O": 2.63, "La–Mg": 3.69}, "neighbours": {"La": "1 C at 2.59 Å, 1 O at 2.63 Å (C–La–O 180°), 8 La (4 at 3.66 and 4 at 3.71 Å) and 4 Mg at 3.69 Å", "Mg": "12 La at 3.69 Å [cuboctahedron]", "C": "6 La at 2.59 Å [CLa₆ octahedron]", "O": "6 La at 2.63 Å [OLa₆ octahedron]"}, "lowest_mixture_of_other_formulas": [{"formula": "La3MgO", "space_group": "Pm-3m", "share_of_atoms": 0.5, "formation_energy_eV_per_atom": -1.312, "structure_is_from": "Alexandria"}, {"formula": "La2C", "space_group": "R-3m", "share_of_atoms": 0.3, "formation_energy_eV_per_atom": -0.223, "structure_is_by_analogy": true}, {"formula": "LaMg", "space_group": "Pm-3m", "share_of_atoms": 0.2, "formation_energy_eV_per_atom": -0.125, "structure_is_from": "the Materials Project"}], "energy_above_that_mixture_meV_per_atom": -5}, "notes_on_the_results": {"notes": ["The formation energy is relative to double hcp La, hcp Mg, graphite and O₂ molecules.", "The relaxed crystal is itself among the listed phases, one built by analogy with a form of La₆Mg₂ON.", "No lower state came from starting with parallel or opposed spins. The first, coarse run had moments, which died in the relaxation."]}, "run_times": {"relaxation_and_ground_state": ["The learned potential PET-MAD, first guess at the structure, which DFT may not use (10 atoms): 8 s on 4 vCPUs (AMD EPYC).", "r²SCAN single point, 8 runs (10 atoms): from 6 s (5×5×5 k-mesh, light settings) to 24 s (5×5×5 k-mesh, spin-polarised, light settings) on 4 vCPUs (AMD EPYC), summing to 1.9 min.", "r²SCAN single point, 3 runs (20 atoms, 64 k-points, spin-polarised, light settings): 14 to 19 s each on 16 vCPUs (AMD EPYC), summing to 49 s.", "r²SCAN relaxation (10 atoms, 5×5×5 k-mesh, spin-polarised, 5 steps): 17 s on 16 vCPUs (AMD EPYC).", "r²SCAN single point with band energies (10 atoms, 6×6×6 k-mesh, bands at 47 k-points): 20 s on 4 vCPUs (AMD EPYC).", "Together these used 27 vCPU-minutes."]}}